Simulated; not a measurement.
{"formula": "InSbS", "space_group": "C2/m", "property": "Seebeck coefficient against doping and temperature", "of": {"carriers": "electrons"}, "method": {"name": "Boltzmann equation at a constant relaxation time, on r²SCAN's bands with spin–orbit coupling and without rVV10", "program": "The DFT code and BoltzTraP2 26.3.1"}, "notes": ["BoltzTraP2 interpolated the bands from 385 k-points that symmetry leaves distinct, and misses further points near the edges by about 1 meV.", "Each mass is that of one parabolic band with as many electrons and the same conductivity or Seebeck coefficient.", "The values without an axis are for grains of all orientations side by side. In so low a symmetry the axes are the conductivity's principal ones, which are found anew at each doping and temperature.", "While one sign of carrier conducts, the coefficient depends on how the relaxation time changes with energy, and not on its length. The second set of values has scattering in proportion to the density of states, which in doped crystals missed measurements by more, nearly always falling short, and sometimes had the wrong sign.", "Doping only moves the Fermi level in the static crystal's bands, which is crude at 10²¹ per cm³. Phonon drag and polarons are left out, and whether the crystal can be so doped or so heated isn't calculated.", "The remaining notes are on the crystal's structure and ground state.", "Without spin–orbit coupling, a narrow gap in r²SCAN+rVV10 of a compound of Sb, Te, Hg or Tl can be too wide as well as too narrow."], "caution": "Some of these results are doubtful; see the notes after them.", "structure": {"cell": {"a": 12.235, "b": 3.984, "c": 7.87, "beta": 112.81}, "sites": [["In", "4i", 0.176, 0, 0.1063], ["Sb", "4i", 0.1584, 0, 0.448], ["S", "4i", 0.3891, 0, 0.1122]], "relaxed_in": "r²SCAN+rVV10", "starting_structure": "a calculated one from the Alexandria database"}, "values": {"net_doping_per_cm3": [1e+18, 1e+19, 1e+20, 1e+21], "seebeck_coefficient_microvolt_per_K": {"300 K": [-353, -170, -52, -43], "600 K": [-452, -261, -114, -77], "900 K": [-532, -340, -181, -103]}, "seebeck_coefficient_with_scattering_by_density_of_states_microvolt_per_K": {"300 K": [-298, -122, -15, -14], "600 K": [-387, -195, -39, 2], "900 K": [-443, -248, -74, 8]}, "seebeck_coefficient_by_axis_microvolt_per_K": {"best conducting": {"300 K": [-354, -171, -53, -46], "600 K": [-456, -264, -118, -83], "900 K": [-538, -346, -188, -110]}, "second": {"300 K": [-353, -169, -55, -41], "600 K": [-454, -263, -119, -74], "900 K": [-536, -344, -184, -100]}, "third": {"300 K": [-351, -167, -45, -35], "600 K": [-444, -251, -99, -65], "900 K": [-510, -322, -159, -91]}}, "conductivity_over_relaxation_time_1e18_per_ohm_m_s": {"300 K": [0.13, 1.2, 10, 58], "600 K": [0.11, 1.1, 9.3, 56], "900 K": [0.098, 0.96, 8.3, 53]}, "conductivity_over_relaxation_time_by_axis_1e18_per_ohm_m_s": {"best conducting": {"300 K": [0.15, 1.5, 12, 79], "600 K": [0.14, 1.4, 12, 77], "900 K": [0.12, 1.2, 10, 73]}, "second": {"300 K": [0.14, 1.4, 11, 68], "600 K": [0.13, 1.2, 11, 66], "900 K": [0.11, 1.1, 9.4, 61]}, "third": {"300 K": [0.092, 0.88, 6.6, 27], "600 K": [0.079, 0.76, 5.9, 26], "900 K": [0.063, 0.61, 4.9, 25]}}, "undoped_seebeck_coefficient_microvolt_per_K": {"600 K": -482, "900 K": -328}, "undoped_seebeck_coefficient_with_scattering_by_density_of_states_microvolt_per_K": {"600 K": -852, "900 K": -566}, "undoped_seebeck_coefficient_by_axis_microvolt_per_K": {"best conducting": {"600 K": -164, "900 K": -204}, "second": {"600 K": -537, "900 K": -243}, "third": {"600 K": -829, "900 K": -563}}, "undoped_conductivity_over_relaxation_time_1e18_per_ohm_m_s": {"600 K": 0.00011, "900 K": 0.0073}, "undoped_conductivity_over_relaxation_time_by_axis_1e18_per_ohm_m_s": {"best conducting": {"600 K": 0.00013, "900 K": 0.0081}, "second": {"600 K": 0.0001, "900 K": 0.0069}, "third": {"600 K": 0.0001, "900 K": 0.0068}}, "undoped_carriers_of_each_sign_per_cm3": {"600 K": 730000000000000.0, "900 K": 5.4e+16}, "fermi_level_above_the_conduction_band_bottom_eV": {"300 K": [-0.04, 0.03, 0.2, 0.47], "600 K": [-0.14, -0.01, 0.17, 0.46], "900 K": [-0.27, -0.09, 0.13, 0.44]}, "conductivity_mass_in_electron_masses": {"300 K": [0.22, 0.23, 0.28, 0.49], "600 K": [0.25, 0.25, 0.3, 0.5], "900 K": [0.29, 0.29, 0.34, 0.53]}, "seebeck_mass_in_electron_masses": {"300 K": [0.33, 0.34, 0.38, 1.4], "600 K": [0.36, 0.37, 0.46, 1.3], "900 K": [0.45, 0.47, 0.58, 1.2]}, "highest_power_factor_over_relaxation_time_1e10_W_per_m_K2_s": {"300 K": 11, "600 K": 33, "900 K": 56}, "doping_at_that_power_factor_per_cm3": {"300 K": 8e+20, "600 K": 9e+20, "900 K": 1e+21}, "seebeck_coefficient_at_that_power_factor_microvolt_per_K": {"300 K": -49, "600 K": -79, "900 K": -103}, "with_a_coefficient_of_at_least_100_microvolt_per_K": {"highest_power_factor_over_relaxation_time_1e10_W_per_m_K2_s": {"300 K": 3.7, "600 K": 14}, "doping_at_that_power_factor_per_cm3": {"300 K": 2e+19, "600 K": 2e+20}, "seebeck_coefficient_at_that_power_factor_microvolt_per_K": {"300 K": -136, "600 K": -100}}, "gap_of_these_bands_eV": 1.11}, "ground_state": {"method": "r²SCAN+rVV10", "program": "dft", "energy_above_hull_meV_per_atom": 57, "magnetic_order": "none"}, "notes_on_the_results": {"notes": ["The bands have a gap of 1.11 eV, against a gap of 1.16 eV without spin–orbit coupling.", "Within 0.3 eV of their bottom, the conduction bands have minima at a point near k = (0.52, 0, 0.15) (2 valleys). Here k is in the reciprocal axes of the conventional cell. Valleys with a barrier of under 15 meV between them count as one.", "The undoped values hang on the gap, and the coefficient above all on the assumption that electrons and holes have the same relaxation time. At 600 and 900 K they hold only for a perfect crystal, since a real one's defects can outnumber so few carriers. At 600 K the coefficient can be tens of μV/K off, since the sums count no state over 18 kT from the Fermi level. At 300 K the gap is too wide for the sums to give them.", "The highest power factor is sought among the dopings of 10¹⁷ to 10²¹ per cm³ that give the coefficient the carriers' own sign, and leave the Fermi level within 0.5 eV of the gap. At 900 K it is still rising at one of those limits. At 300 and 600 K its coefficient is under 100 μV/K in size, so the carriers' own conduction of heat would leave a poor thermoelectric.", "The remaining notes are on the crystal's structure and ground state.", "The crystal lies 57 meV per atom above another structure of this formula, one from our own calculations in space group Pnma."], "on_the_method": {"known_error": "In our only tests with gaps over 1 eV in r²SCAN, on three oxides and TiCoSb, whose gaps reach 2.2 eV, it fell short of all 14 measured coefficients, typically by a third."}}, "run_times": {"this_property": ["r²SCAN single point, 2 runs (6 atoms): 3 s (60 k-points) and 10 s (240 k-points) on 4 vCPUs.", "r²SCAN single point with band energies (6 atoms, 60 k-points, bands at 114 k-points): 4 s on 16 vCPUs (AMD EPYC).", "r²SCAN single point with band energies, 3 runs (6 atoms, 60 k-points): from 3 s (bands at 11 k-points) to 5 s (bands at 22 k-points) on 4 vCPUs, summing to 12 s.", "r²SCAN+SOC single point with band energies, 3 runs (6 atoms, 60 k-points): from 15 s (bands at 69 k-points) to 26 s (bands at 155 k-points) on 16 vCPUs (AMD EPYC), summing to 67 s.", "BoltzTraP2, band interpolation and Boltzmann transport (6 atoms, 6 bands, 385 irreducible k-points): 4 s on 4 vCPUs (Intel Xeon).", "BoltzTraP2, band interpolation and search for valleys (6 atoms, 6 bands, 385 irreducible k-points): 3 s on 4 vCPUs (Intel Xeon).", "Together these used 21 vCPU-minutes."]}}